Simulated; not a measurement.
{"material": "amorphous SiTiO₄ on GaN", "family": "amorphous insulators on GaN and silicon carbide", "design": {"channel": "GaN", "host": "Si", "guest": "Ti", "share": 0.5, "nitrogen": 0}, "what": "band alignment of amorphous SiTiO₄ on GaN(0001)", "method": "The line-up is the mean of 10 stacks in r²SCAN, and the insulator's edges are the median of 6 vibrating cells in dielectric-dependent PBE0. All were quenched with the learned potential PET-MAD. The channel's edges are HSE06's, with spin–orbit coupling. The code is our DFT code, but for the channel's lattice and spin–orbit shift and the permittivity, which are VASP's. The interfaces are abrupt, with no interlayer. A stack has a gap if r²SCAN gives it over 0.3 eV at its one k-point. The others are averaged in, and the barriers are unsound if they are the majority. The optical permittivity is from r²SCAN in VASP.", "check_against_measurements": {"summary": "Barriers for holes were compared with 18 photoemission values from three groups, mostly of simple oxides on GaN. A change of insulator within one group's values was 0.63 eV off, against 1.03 eV for predicting no change, but among the metal oxides alone it was hardly better than predicting no change. Barriers for electrons failed the same check (1.6 eV off, no better than no change), and oxynitrides, the interface's own dipole and the other properties are unchecked.", "properties": {"barrier for holes": {"bar": "missed, with an error in a change of 0.63 eV, where 0.5 was allowed and predicting no change gives 1.03", "least_change_taken_as_resolved": "0.65 eV"}}, "failed": {"barrier for electrons": "an error in a change of 1.63 eV, against a bar of 0.50 and 1.60 for predicting no change"}}, "known_limit": "Against 12 measured cases on GaN and SiC, ten of this method's conduction edges were within about 0.8 eV, as often high as low. MgO's was about 3 eV too low, and that of an oxide of Al and Ti 1.5 eV too high. So a change in the barrier for electrons between insulators was no better than predicting none.", "caveats": ["By our own rule, a cell is partly crystallised if its cations' strongest Bragg peak is over half a perfect crystal's. Glassy ones have 0.15 to 0.4 of it, and some lie between.", "The hybrid's gaps of these glasses can miss those of real films by about 2 eV either way. Silica's is 9.9 eV against a measured 8.9 (Afanas'ev and Stesmans, 2000), and MgO's barriers on GaN are 2.3 eV for holes and 0.1 for electrons, against a measured 1.2 and 2.8 (Supardan and colleagues, 2019)."], "against_photoemission": "This very pair wasn't compared. In the check's SiO₂ on GaN, the barrier for holes is within 0.1 eV of the median of 2 series of measurements (whose values span 1.2 eV). In the check's TiO₂ on GaN, the insulator's conduction edge over the channel's valence edge is 0.53 eV above one group's measured value, and the barrier for holes is 0.34 eV above one group's measured value. This design may miss by another amount.", "percent_of_stacks_with_a_gap": 100.0, "channel_gap_ev": 3.154, "values": {"electron_barrier_ev": 1.576, "hole_barrier_ev": 1.849, "insulator_gap_ev": 6.58, "density_g_cm3": 2.429, "optical_permittivity": 2.849}, "standard_errors_of_sampling": {"electron_barrier_ev": 0.167, "hole_barrier_ev": 0.169, "insulator_gap_ev": 0.156, "density_g_cm3": 0.047, "optical_permittivity": 0.031}, "partly_crystallised_but_counted_with_the_rest": {"stacks": "0 of 10", "cells_of_the_glass": "0 of 6"}, "definitions": "The barrier for holes is the channel's valence edge less the insulator's, and that for electrons is the insulator's conduction edge less the channel's. By our own rule, the glass's valence edge passes over one filled level for every 20 anions, which in oxides usually puts it 0.2 to 0.7 eV under the highest, and with nitrogen can put it further. Its conduction edge passes over up to as many empty levels that are spread over fewer than ten atoms.", "run_times": ["r²SCAN and HSE06 on the channel's crystal in our DFT code (4 atoms): 11 s on 16 vCPUs (Intel Xeon).", "melt, quench and vibrations of the glass with PET-MAD, 6 runs (108 atoms): 1,523 to 1,794 s each on 4 vCPUs (AMD EPYC).", "r²SCAN relaxation of the glass in our DFT code, 6 runs (108 atoms): 120 to 545 s each on 16 vCPUs (AMD EPYC, Intel Xeon).", "levels of the glass in our DFT code, once with HSE06 and twice with dielectric-dependent PBE0, 6 runs (108 atoms): 301 to 599 s each on 16 vCPUs (AMD EPYC, Intel Xeon).", "melt and quench of the insulator on the channel with PET-MAD, 10 runs (291 atoms): 601 to 1,738 s each on 16 vCPUs (AMD EPYC, Intel Xeon).", "r²SCAN relaxation of the stack in our DFT code, 10 runs (381 atoms): 398 to 721 s each on 16 vCPUs (AMD EPYC, Intel Xeon)."]}